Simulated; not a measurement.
{"formula": "C19H13N3", "space_group": "P-1", "property": "electric field gradients and quadrupole couplings", "method": {"name": "r²SCAN+rVV10", "program": "dft", "known_error": "In our tests on 74 crystals, 83 quadrupole couplings of various elements lay typically 10% from the measured ones, and within 25% four times in five, though small ones can be far off."}, "notes": ["The gradients are for atoms at rest. Vzz is the tensor's principal value of largest size. A coupling is the size of eQVzz/h, for the isotope's tabulated quadrupole moment Q (Stone, IAEA, INDC(NDS)-0833, 2021). A site's number counts its element's sites in the structure's order.", "Our tests had no ²H, and no ¹⁴N in a molecule. Where water or a CH₃, NH₃ or NH₄ group turns, a measured coupling is an average, and can be far smaller.", "The remaining notes are on the crystal's structure and ground state.", "In a crystal of molecules, the gap in r²SCAN+rVV10 was typically 35 to 45% narrower than by G₀W₀ in our tests."], "caution": "Some of these results are doubtful; see the notes after them.", "structure": {"cell": {"a": 6.301, "b": 7.823, "c": 14.771, "alpha": 103.61, "beta": 94.74, "gamma": 91.4}, "sites": [["C", "2i", -0.0044, 0.4114, 0.3347], ["C", "2i", 0.0828, 0.1149, 0.7625], ["C", "2i", 0.1, 0.7909, 0.5406], ["C", "2i", 0.1104, 0.2737, 0.4598], ["C", "2i", 0.1157, 0.8138, 0.2286], ["C", "2i", 0.1568, 0.3753, 0.3962], ["C", "2i", 0.2125, 0.652, 0.6648], ["C", "2i", 0.2451, 0.8127, 0.9097], ["C", "2i", 0.2594, 0.7535, 0.6027], ["C", "2i", 0.275, 0.6391, 0.9138], ["C", "2i", 0.2719, 0.2423, 0.525], ["C", "2i", 0.2803, 0.8073, 0.2972], ["C", "2i", 0.3847, 0.1012, 0.8833], ["C", "2i", 0.3722, 0.3413, 0.1359], ["C", "2i", 0.406, 0.9097, 0.8823], ["C", "2i", 0.4028, 0.1682, 0.1409], ["C", "2i", 0.4143, 0.2209, 0.5819], ["C", "2i", 0.4274, 0.7961, 0.3543], ["C", "2i", 0.4666, 0.5622, 0.8912], ["H", "2i", 0.0315, 0.4919, 0.287], ["H", "2i", 0.0972, 0.873, 0.9295], ["H", "2i", 0.1365, 0.8681, 0.4914], ["H", "2i", 0.1603, 0.0482, 0.7026], ["H", "2i", 0.151, 0.5661, 0.9375], ["H", "2i", 0.2221, 0.4009, 0.1519], ["H", "2i", 0.3181, 0.4279, 0.3974], ["H", "2i", 0.2774, 0.0926, 0.1621], ["H", "2i", 0.3375, 0.6216, 0.7127], ["H", "2i", 0.4209, 0.8045, 0.6023], ["H", "2i", 0.4161, 0.1827, 0.9544], ["H", "2i", 0.4952, 0.4293, 0.8969], ["H", "2i", 0.4988, 0.143, 0.8406], ["N", "2i", 0.0418, 0.2294, 0.912], ["N", "2i", 0.1325, 0.7445, 0.1348], ["N", "2i", 0.1734, 0.1447, 0.8506]], "relaxed_in": "r²SCAN+rVV10", "starting_structure": "a measured one from the Crystallography Open Database"}, "values": {"sites": {"C1": {"Vzz_1e21_V_per_m2": 3.04, "asymmetry": 0.11}, "C2": {"Vzz_1e21_V_per_m2": -2.37, "asymmetry": 0.15}, "C3": {"Vzz_1e21_V_per_m2": 2.94, "asymmetry": 0.24}, "C4": {"Vzz_1e21_V_per_m2": -1.92, "asymmetry": 0.86}, "C5": {"Vzz_1e21_V_per_m2": -0.82, "asymmetry": 0.29}, "C6": {"Vzz_1e21_V_per_m2": 2.96, "asymmetry": 0.27}, "C7": {"Vzz_1e21_V_per_m2": 3.42, "asymmetry": 0.01}, "C8": {"Vzz_1e21_V_per_m2": 2.81, "asymmetry": 0.13}, "C9": {"Vzz_1e21_V_per_m2": 2.95, "asymmetry": 0.1}, "C10": {"Vzz_1e21_V_per_m2": 3.29, "asymmetry": 0.03}, "C11": {"Vzz_1e21_V_per_m2": -2.56, "asymmetry": 0.15}, "C12": {"Vzz_1e21_V_per_m2": -1.92, "asymmetry": 0.34}, "C13": {"Vzz_1e21_V_per_m2": 3.86, "asymmetry": 0.3}, "C14": {"Vzz_1e21_V_per_m2": 3.16, "asymmetry": 0.11}, "C15": {"Vzz_1e21_V_per_m2": 2.44, "asymmetry": 0.67}, "C16": {"Vzz_1e21_V_per_m2": 2.69, "asymmetry": 0.22}, "C17": {"Vzz_1e21_V_per_m2": -1.29, "asymmetry": 0.31}, "C18": {"Vzz_1e21_V_per_m2": -1.59, "asymmetry": 0.51}, "C19": {"Vzz_1e21_V_per_m2": 3.11, "asymmetry": 0.05}, "H1": {"Vzz_1e21_V_per_m2": 2.9, "asymmetry": 0.05, "isotope": "2H", "quadrupole_coupling_size_MHz": 0.2, "highest_NQR_line_MHz": 0.153}, "H2": {"Vzz_1e21_V_per_m2": 2.85, "asymmetry": 0.06, "isotope": "2H", "quadrupole_coupling_size_MHz": 0.197, "highest_NQR_line_MHz": 0.151}, "H3": {"Vzz_1e21_V_per_m2": 2.86, "asymmetry": 0.07, "isotope": "2H", "quadrupole_coupling_size_MHz": 0.198, "highest_NQR_line_MHz": 0.152}, "H4": {"Vzz_1e21_V_per_m2": 2.9, "asymmetry": 0.08, "isotope": "2H", "quadrupole_coupling_size_MHz": 0.201, "highest_NQR_line_MHz": 0.154}, "H5": {"Vzz_1e21_V_per_m2": 2.84, "asymmetry": 0.05, "isotope": "2H", "quadrupole_coupling_size_MHz": 0.197, "highest_NQR_line_MHz": 0.15}, "H6": {"Vzz_1e21_V_per_m2": 2.9, "asymmetry": 0.05, "isotope": "2H", "quadrupole_coupling_size_MHz": 0.201, "highest_NQR_line_MHz": 0.153}, "H7": {"Vzz_1e21_V_per_m2": 2.86, "asymmetry": 0.06, "isotope": "2H", "quadrupole_coupling_size_MHz": 0.198, "highest_NQR_line_MHz": 0.151}, "H8": {"Vzz_1e21_V_per_m2": 2.88, "asymmetry": 0.07, "isotope": "2H", "quadrupole_coupling_size_MHz": 0.199, "highest_NQR_line_MHz": 0.153}, "H9": {"Vzz_1e21_V_per_m2": 2.84, "asymmetry": 0.05, "isotope": "2H", "quadrupole_coupling_size_MHz": 0.197, "highest_NQR_line_MHz": 0.15}, "H10": {"Vzz_1e21_V_per_m2": 2.87, "asymmetry": 0.06, "isotope": "2H", "quadrupole_coupling_size_MHz": 0.198, "highest_NQR_line_MHz": 0.151}, "H11": {"Vzz_1e21_V_per_m2": 2.64, "asymmetry": 0.07, "isotope": "2H", "quadrupole_coupling_size_MHz": 0.182, "highest_NQR_line_MHz": 0.14}, "H12": {"Vzz_1e21_V_per_m2": 2.94, "asymmetry": 0.05, "isotope": "2H", "quadrupole_coupling_size_MHz": 0.203, "highest_NQR_line_MHz": 0.155}, "H13": {"Vzz_1e21_V_per_m2": 2.7, "asymmetry": 0.08, "isotope": "2H", "quadrupole_coupling_size_MHz": 0.187, "highest_NQR_line_MHz": 0.144}, "N1": {"Vzz_1e21_V_per_m2": -8.66, "asymmetry": 0.78, "Vzz_axis": "at 45° to its shortest bond (to N)", "isotope": "14N", "quadrupole_coupling_size_MHz": 4.28, "highest_NQR_line_MHz": 4.04}, "N2": {"Vzz_1e21_V_per_m2": -9.19, "asymmetry": 0.24, "Vzz_axis": "at 62° to its shortest bond (to N)", "isotope": "14N", "quadrupole_coupling_size_MHz": 4.54, "highest_NQR_line_MHz": 3.68}, "N3": {"Vzz_1e21_V_per_m2": -4.81, "asymmetry": 0.64, "Vzz_axis": "at 90° to its shortest bond (to C)", "isotope": "14N", "quadrupole_coupling_size_MHz": 2.38, "highest_NQR_line_MHz": 2.16}}}, "ground_state": {"method": "r²SCAN+rVV10", "program": "dft", "energy_above_hull_meV_per_atom": 326, "magnetic_order": "none"}, "notes_on_the_results": {"notes": ["By Löwdin's projections, N1's p orbital along the axis of Vzz holds 1.46 electrons, and the two across it 1.06 each on average; N2's p orbital along the axis of Vzz holds 1.54 electrons, and the two across it 1.09 each on average; N3's p orbital along the axis of Vzz holds 1.42 electrons, and the two across it 1.15 each on average. These counts move charge from anions to cations, so they compare only between sites with like neighbours, and to about 0.03 electron. In our tests such counts followed large changes of a gradient, but not always those of about 10%.", "Where the asymmetry is near 1, Vzz's sign and axis say little.", "The remaining notes are on the crystal's structure and ground state.", "Its volume ends 6% smaller than in the measured structure from which it began. The calculation leaves out thermal and zero-point expansion."]}, "run_times": {"this_property": ["r²SCAN+rVV10 single point with electric field gradients (70 atoms, 60 k-points): 42 s on 16 vCPUs (Intel Xeon).", "r²SCAN+rVV10 single point (70 atoms, 60 k-points): 48 s on 16 vCPUs (AMD EPYC).", "Together these used 24 vCPU-minutes."]}}